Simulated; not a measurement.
{"fragment": "RuO4", "formula": "RuO4", "covered_by": "CH3*, 7 in the cell, or 7.2 a nm²", "face": "CsCl-type RuSi(110)", "about": "Part of a network of reactions for the thermal atomic layer deposition of RuSi on itself. The slab was cut from the crystal at rev-vdW-DF2's lattice (a = 2.931 Å), and is 6.3 Å thick, with its lowest 50% of atoms held and Ru and Si outermost. In rev-vdW-DF2 it had the lowest surface energy of 8 endings of 5 low-index faces that aren't polar, each in its smallest cell, at chemical potentials midway between those of the film's equilibria with its two neighbouring solids. In rev-vdW-DF2's tests of this slab with Cl, CO and an adatom, a finer k-mesh than the energies' moved an energy of adsorption by up to 0.03 eV (1.5%), a wider cell (where the site was the same) by 0.02 eV (1.1%), and more held layers by 0.04 eV (2.2%), where the percentages are of those energies' mean size. The film is taken to be this form of the crystal, though it may grow in another, or be amorphous.", "method": "Plane-wave PAW DFT in our DFT code. rev-vdW-DF2 made the structures and vibrations, from starts that learned potentials proposed, and r²SCAN+rVV10, optB88-vdW and RPBE are single points on those structures. optB88-vdW is close kin to rev-vdW-DF2, so their agreement shows little. RPBE has no dispersion, so it binds large fragments too weakly, to the slab and to each other. A star marks what is adsorbed. Energies are electronic, with no zero-point energy unless they say so. PET-MAD ran with D3 dispersion. The slab is Ru32Si32, with its lowest 32 atoms held, in a cell of 0.97 nm² by 22.5 Å, with a dipole correction. Its k-mesh is 2×2 shifted for structures and 3×3 for energies, which are extrapolated from a Gaussian smearing of 0.2 eV. Each energy had a search for lower electronic states. rev-vdW-DF2's also tested for a magnet, and the other methods have spin only where it found one. In a bond or a structure the slab's atoms are marked (s) and the layer's (l), and z is from the slab's highest atom under the layer alone. Atoms count as bonded within 1.22 times the sum of their covalent radii plus 0.1 Å, and hollows of different stacking aren't told apart. Wavenumbers are with the slab held still, so by the reduced mass the stretch of a bond to one of its atoms is too low, by up to about half where that atom is much the lighter. The layer is held still too, so the stretch of a heavy atom's bond to one of its light atoms can be several times too low. The layer's copies are spectators, and whatever the equation names is added to them. Every structure has that same count, which stay whole on the slab but are arranged anew, and its energy is taken against the layer alone, as its own search arranged it, which needn't be the lowest way. What is added can squeeze the spectators into the rest of a small cell, which can cost more than on a wide face at this coverage. Only a metal atom that is added, bare or in a complex, may bond to spectators, and not if one of its ligands is their like. Any other bond to one counts as another species, and so as another step. Whether such a layer would form, or last at a process's temperature, isn't tested here.", "the_layer_alone_in_rev-vdW-DF2": {"copies_by_their_bonds": {"C to 1 Ru": 5, "C to 1 Si": 2}}, "known_errors": ["Against 9 binding energies of H, O and small molecules on Ru, Rh and Ir, derived from measurements, the mean absolute error was 0.33 eV (29% of the mean size) in rev-vdW-DF2, 0.49 (43%) in r²SCAN+rVV10, 0.33 (29%) in optB88-vdW and 0.29 (25%) in RPBE. In rev-vdW-DF2, all of them were too strong. RPBE's error is mostly that of NH₃ and two alkanes, which it binds too weakly or not at all. In rev-vdW-DF2, 7 differences between them of over 0.2 eV (0.61 on average) were 25% off, and 100% had the right sign. So rev-vdW-DF2 missed our pass mark (0.2 eV and 25%, with differences under 50% off and 85% right in sign). Trends between faces are barely tested. No measured case had a halogen, a precursor or a large ligand, or was on Mo or a compound.", "In all 26 whole reactions that were checked against tabulated enthalpies (of metal halides, carbonyls and RuO₄), all four methods put the way from the gaseous precursor to the film too far uphill, by a mean 1.6 to 1.9 eV a molecule (47% to 57% of the mean size). Their spread doesn't show this error, and how it's shared among the steps is unknown.", "That check is of clean faces. Among spectators only two values were checked, water's binding among O on Ru and CO's barrier to burning among O on Rh (with 0.44 of a layer, against the measured 0.5), and the mean absolute error was 0.18 eV (20% of the mean size) in rev-vdW-DF2, 0.33 (37%) in r²SCAN+rVV10, 0.18 (21%) in optB88-vdW and 0.27 (30%) in RPBE. These are too few for a pass.", "A lower arrangement may exist. A fragment that is no step's reactant has seldom had such a start.", "Of 161 random states and tops on covered faces, a search twice as long from another seed found one lower by over 0.1 eV for 29 (18%), by 1.12 eV at most, and only a higher one for 25. It found one for 1 of the 2 that had none.", "In 14 random cases with no spin in the narrower cells, VASP's r²SCAN+rVV10 gave the saddles' heights over their two ends within 0.008 eV of this program's on average (1.0% of their mean size), and 0.04 eV at worst."], "search": "The learned potential PET-MAD relaxed 112 starts, and then 64 changes to the lowest. The starts brought the free molecule down onto the layer or into a hole in it, or took its poses from the clean face, so a lower form may lie behind a barrier. Some were set aside, as it broke up (4 starts); one of the slab's atoms left its site (2 starts); a spectator broke up (1 start). Another learned potential relaxed the lowest again. DFT relaxed 7 of the proposed structures. The given state is from one that was taken from the path of a step.", "reaction": "RuO4(g) → RuO4*", "its_energy_eV": {"covered": {"rev-vdW-DF2": -4.04, "r²SCAN+rVV10": -5.17, "optB88-vdW": -4.58, "RPBE": -1.35, "range": "3.82 eV, 101% of their mean size (1.13 eV without RPBE)", "signs": "agree"}, "clean": {"rev-vdW-DF2": -4.74, "r²SCAN+rVV10": -5.44, "optB88-vdW": -5.25, "RPBE": -3.15}}, "rise_from_the_clean_face_eV": {"rev-vdW-DF2": 0.71, "r²SCAN+rVV10": 0.27, "optB88-vdW": 0.68, "RPBE": 1.8, "range": "1.53 eV, 177% of their mean size (0.44 eV without RPBE)", "signs": "agree"}, "entrance": "PET-MAD pressed the molecule through the layer onto the slab and lifted it off in several ways, and DFT relaxed only the highest point of the lowest one or two, with the height of its centre held and springs that keep its bonds from stretching far, which can raise it. A point whose layer then moved by over 0.8 Å is passed over, so the easiest way in may be lower. It lay 4.3 Å from the slab, and at -0.50 eV against the free molecule in rev-vdW-DF2. So no clear barrier over the gas was seen, but the potential may hide one further in. The layer moved by up to 0.6 Å in that relaxation, so a point further in may lie higher.", "in_rev-vdW-DF2": {"bonded": "Ru to 1 Ru and 2 Si; O to 1 Si; O to 1 Ru and 1 Si (×2); O to 2 Si", "bonded_on_the_clean_face": "Ru to 1 Ru and 3 Si; O to 1 Si (×4)", "bonds_to_the_slab_Å": {"Ru1–Ru(s)": [2.29], "Ru1–Si(s)": [2.84, 2.88], "O2–Si(s)": [1.68], "O3–Si(s)": [1.72], "O3–Ru(s)": [2.18], "O4–Si(s)": [1.76, 1.79], "O5–Si(s)": [1.68], "O5–Ru(s)": [2.21]}, "own_bonds_Å": {"Ru1–O2": 1.92, "Ru1–O3": 1.98, "Ru1–O4": 2.23, "Ru1–O5": 2.22}, "bader_charge_e": -4.33, "bader_charges_e": {"Ru1": 1.01, "O2": -1.24, "O3": -1.26, "O4": -1.52, "O5": -1.32}, "work_function_eV": {"the_layer_alone": 4.73, "with_it": 4.67}, "moment_of_the_cell_μB": 0.61, "to_the_nearest_spectators_Å": ["O2–H(l) 2.26", "O3–H(l) 2.28", "O2–H(l) 2.28"], "structure_Å": "Ru1 0.00 0.00 1.11; O2 0.84 -1.70 1.42; O3 -1.77 -0.87 0.93; O4 -1.49 1.65 0.98; O5 1.96 0.88 0.57; Si(s) -2.84 0.48 0.98; Si(s) 1.08 -2.31 -0.13; Ru(s) 0.25 0.19 -1.15; Ru(s) -1.38 -2.19 -0.76; Si(s) -0.95 2.47 -0.48; Si(s) 2.97 0.20 -0.59; Ru(s) 1.67 2.79 -0.50; H(l) 1.55 -3.75 2.06; H(l) -2.92 -2.57 1.91; H(l) 2.92 -0.90 1.86"}, "doubts": ["Some of these results are doubtful; see the notes after them."], "notes_on_the_results": {"doubts": ["RuO4*, with the layer, moves an atom of the slab by about 1.72 Å, so it doesn't simply lie on the face as that was cut.", "In rev-vdW-DF2 4 of 7 starts of RuO4* didn't stay as they were. The lowest of those moved an atom of the surface by 1.9 Å, 0.03 eV above the given state."]}, "run_times": ["a search for a fragment's layers with the learned potential PET-MAD (120 atoms): 3,605 s on 16 vCPUs (AMD EPYC).", "anneals by molecular dynamics, and relaxations with a learned potential, and not DFT (92 atoms): 105 s on one shared H100.", "relaxations with a learned potential, and not DFT, 2 runs (92 to 97 atoms): 2 s each on one shared H100.", "rev-vdW-DF2 relaxation of a slab in our DFT code, 12 runs (92 to 97 atoms): 71 to 476 s each on 16 vCPUs (AMD EPYC, Intel Xeon).", "rev-vdW-DF2 single point on a slab in our DFT code, with a search for lower electronic states, 6 runs (92 to 97 atoms): 27 to 521 s each on 16 vCPUs (AMD EPYC, Intel Xeon).", "a search for a fragment's poses with the learned potential PET-MAD (69 atoms): 802 s on 16 vCPUs (AMD EPYC).", "a search for a fragment's poses among spectators with the learned potential PET-MAD (97 atoms): 1,201 s on 16 vCPUs (AMD EPYC).", "r²SCAN+rVV10 single point on a slab in our DFT code, with a search for lower electronic states, 4 runs (92 to 97 atoms): 97 to 471 s each on 16 vCPUs (AMD EPYC, Intel Xeon).", "optB88-vdW single point on a slab in our DFT code, with a search for lower electronic states, 4 runs (92 to 97 atoms): 45 to 310 s each on 16 vCPUs (AMD EPYC, Intel Xeon).", "RPBE single point on a slab in our DFT code, with a search for lower electronic states, 4 runs (92 to 97 atoms): 38 to 215 s each on 16 vCPUs (AMD EPYC, Intel Xeon).", "rev-vdW-DF2 force constants of an adsorbate by finite differences in our DFT code (97 atoms): 834 s on 16 vCPUs (Intel Xeon).", "rev-vdW-DF2 relaxation with a molecule's height held in our DFT code, with the learned potential PET-MAD choosing the steps, 2 runs (97 atoms): 173 to 348 s each on 16 vCPUs (Intel Xeon)."]}